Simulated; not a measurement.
{"formula": "Pt8Si", "space_group": "I4/mmm", "property": "optical response and colour of a metal", "method": {"name": "r²SCAN", "program": "dft", "known_error": "In our tests on 21 metals, its reflectance near 633 nm missed the measured one by 4 percentage points in the median, but by 19 to 28 in copper, TiN and AuAl₂, and in an earlier test by 38 in VN."}, "notes": ["The spectrum is that of independent particles, without local fields or spin–orbit coupling. The free electrons' damping isn't calculated, but taken as 0.1 eV. The transitions between bands are smeared by 0.1 eV, and their lifetimes, which would smooth peaks and dips, are left out.", "A reflectance is a flat surface's at normal incidence, and the colour is that of its mirror reflection in daylight. They and ε are means over polarisations. The film is free-standing and has that mean ε, and the sunlight is AM1.5G. The sphere is far smaller than the wavelength, and a value for a range is a mean over photon energy.", "The lowest plasmon is taken as the first energy at which ε₁ rises through zero with an ε₂ under 2, or under 5 if that zero is sharp."], "values": {"unscreened_plasma_energy_of_free_electrons_eV": 5.88, "least_unscreened_plasma_energy_over_polarisations_eV": 5.69, "polarisation_of_plasmon_and_onset": "none, as they are those of the mean ε", "lowest_plasmon_eV": null, "interband_onset_eV": null, "reflectance_percent": {"450 nm": 61, "550 nm": 65, "633 nm": 66, "650 nm": 67}, "permittivity_at_633_nm": {"ε1": -11, "ε2": 24}, "interband_ε2": {"0.5 eV": 108, "0.75 eV": 67, "1 eV": 48, "1.25 eV": 35, "1.5 eV": 29, "2 eV": 23, "3 eV": 15, "5 eV": 6.1}, "plasmonic_quality_−ε1/ε2_at_633_nm": 0.45, "colour_CIELAB": {"L*": 84, "a*": 0, "b*": 3, "C*": 3}, "sunlight_absorbed_by_an_opaque_piece_percent": 29, "daylight_through_a_10_nm_film_percent": 19, "width_of_hyperbolic_range_eV": 0.0, "absorption_of_a_small_sphere_in_water_um2_per_um3": {"400 to 700 nm": 13, "700 to 1350 nm": 3.3}, "mean_interband_ε2_from_800_to_2500_nm": 53}, "structure": {"cell": {"a": 8.297, "c": 3.903}, "sites": [["Pt", "8h", 0.3386, 0.3386, 0], ["Pt", "8i", 0.3281, 0, 0], ["Si", "2a", 0, 0, 0]], "relaxed_in": "r²SCAN", "starting_structure": "a guess, made by putting other elements into a known structure and scaling its cell"}, "ground_state": {"method": "r²SCAN", "program": "dft", "energy_above_hull_meV_per_atom": 113, "magnetic_order": "none"}, "notes_on_the_results": {"notes": ["The free electrons' plasma energy is 5.88 eV (5.7 across c and 6.2 along c). The mean ε₁ first rises through zero at 6.04 eV, but with an ε₂ of 5.1 that is too damped to count as a plasmon. The mean ε has no plasmon up to 24 eV.", "The mean ε₂ of the transitions between bands is already over 1 at 0.3 eV, the lowest energy that is looked at, so no onset is given.", "At 633 nm, depending on the polarisation, it reflects 65% across c and 69% along c, a contrast of 4 points.", "The absorption of a small sphere of it in water has no strong, clear peak between 0.5 and 5 eV, but rises to 82 μm² per μm³ by 5 eV. The sphere's plasmon needs ε₁ near −3.5 and a small ε₂.", "From 6.00 eV to 6.16 eV, ε₁ is negative for one polarisation and positive for another. But to count as hyperbolic it has to be larger in size than ε₂ in both, and no such range is 0.05 eV wide. Within that stretch it comes nearest at 6.08 eV, where ε is 0.12 + 5.1i across c and −0.11 + 5.0i along c."]}, "run_times": {"this_property": ["r²SCAN single point with independent-particle optics (9 atoms, 648 k-points, 82 empty bands): 12 min on 4 vCPUs (AMD EPYC)."]}}